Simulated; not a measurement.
{"material": "amorphous La₉₀Ba₅Hf₅ oxide", "family": "amorphous high-κ oxides", "design": {"base": "La", "second": "Hf", "second_percent": 5, "third": "Ba", "third_percent": 5, "fourth": null, "fourth_percent": 0, "nitrogen": 0}, "nominal_atomic_percent": {"Ba": 2.0, "Hf": 2.0, "La": 36.0, "O": 60.0}, "method": "One cell of this glass, which learned potentials quenched from the melt and DFT then relaxed. One cell's values scatter about the glass's. Springs kept the hot anions from pairing. So fast a quench leaves more disorder than a real glass has, and the composition may really crystallise or unmix. VASP then calculated the cells in r²SCAN+rVV10 at one k-point, without spin. A cell counts as relaxed if no force is over 0.15 eV/Å. A learned potential proposes how the ions follow a strain or a field, and directions in which it slides are pinned. That can leave one cell's modulus a fifth too high. The moduli are Voigt's averages, an upper bound. Neighbours are counted within 1.32 times the cation's usual distance to its three nearest anions, and their means are over the cations. The mean bond length averages each kind of bond's median. The formation energy is from the elements' crystals and molecules, whose runs had their own cutoff and k-meshes, with no correction. The electrons' responses are plain r²SCAN's. The spectrum is of independent electrons on a finer mesh, with the empty bands raised by HSE06's shift. Tauc's line is fitted where α is 30,000 to 200,000 per cm, and no gap is given where it ends well below the cells' lowest transitions. The index is at 633 nm, from ε∞ in a finite field, with that spectrum's dispersion.", "check_against_measurements": {"summary": "Against measurements on dense films and bulk glasses of oxides and oxynitrides, this method's mean error, and its root-mean-square error in a change, were: density 1% low and 5% (45 cases); Young's modulus 18% low and 21% (29 cases); index 1% high and 3% (34 cases); dielectric constant κ 3% low and 37% (76 cases); Tauc gap 13% low and 23% (31 cases, and 1 with no value). Over amorphous materials of all sorts, they were 1% high and 2% for 50 bond lengths, and 1% high and 13% for 53 coordination numbers. No formation energy or thermal conductivity was compared.", "properties": {"density": {"bar": "met", "least_change_taken_as_resolved": "12%"}, "Young's modulus": {"bar": "missed, with an error in a change of 21% (23% among films), against a bar of 11% and 64% for predicting no change", "least_change_taken_as_resolved": "26%"}, "refractive index": {"bar": "missed, with an error in a change of 4.1% among films, against a bar of 3.5% and 19% for predicting no change", "least_change_taken_as_resolved": "7%"}, "dielectric constant κ": {"bar": "missed, with an error in a change of 37% (45% among films), against a bar of 15% and 90% for predicting no change", "least_change_taken_as_resolved": "57%"}, "Tauc gap": {"bar": "missed, with an error in a change of 23%, against a bar of 9% and 39% for predicting no change", "least_change_taken_as_resolved": "26%"}, "mean bond length": {"bar": "missed, with an error in a change of 2.7% among films, against a bar of 2% and 22% for predicting no change", "least_change_taken_as_resolved": "4%"}, "mean coordination number": {"bar": "missed, with an error in a change of 13% (15% among films), against a bar of 10% and 69% for predicting no change", "least_change_taken_as_resolved": "17%"}}}, "known_limit": "In the comparison with measurements, five of nine films with much La or Zr had a calculated κ of 1.6 to 1.8 times the measured one, though two of LaLuO₃ had a third too little. So a rise in κ that comes from adding either may not be real.", "atoms_in_the_cell": {"Ba": 2, "Hf": 2, "La": 36, "O": 60}, "density_g_per_cm3": 6.058, "youngs_modulus_gpa": 73.116, "mean_coordination": 6.15, "mean_bond_length_angstrom": 2.442, "formation_energy_ev_per_atom": -3.611, "static_dielectric_constant": 22.607, "refractive_index": 2.037, "tauc_gap_ev": 4.595, "bulk_modulus_gpa": 66.15, "shear_modulus_gpa": 27.784, "electronic_dielectric_constant": 4.016, "hse06_gap_between_levels_at_gamma_ev": 3.959, "failures": [], "structure_from_the_learned_potential": {"cubic_cell_side_angstrom": 12.183, "positions_angstrom": {"Ba": [[12.086, 6.691, 1.195], [6.329, 6.487, 1.158]], "Hf": [[3.586, 5.665, 7.554], [0.84, 10.633, 2.738]], "La": [[6.735, 10.295, 3.084], [8.948, 4.154, 0.519], [12.132, 7.206, 9.789], [6.164, 3.962, 9.131], [4.095, 2.565, 6.145], [3.389, 8.426, 9.4], [7.686, 0.946, 11.606], [12.113, 3.084, 11.964], [9.804, 7.486, 6.969], [2.35, 4.731, 3.076], [9.22, 10.553, 9.024], [10.149, 1.986, 6.635], [7.496, 4.503, 5.948], [10.577, 4.193, 3.687], [5.943, 10.115, 11.366], [0.79, 10.646, 7.532], [10.106, 0.489, 2.123], [8.771, 7.344, 3.714], [0.723, 7.894, 4.884], [0.589, 10.595, 11.229], [7.103, 1.663, 3.569], [6.968, 0.845, 7.522], [9.912, 10.657, 5.267], [3.903, 11.885, 8.943], [4.702, 6.967, 4.654], [1.195, 2.022, 8.458], [7.289, 7.298, 9.691], [2.718, 5.113, 10.959], [3.228, 8.506, 0.987], [3.607, 11.04, 5.233], [6.116, 9.276, 6.911], [1.02, 1.171, 4.829], [9.603, 9.544, 0.333], [3.914, 0.017, 1.456], [9.651, 4.411, 9.369], [0.557, 4.876, 6.49]], "O": [[8.493, 11.987, 3.726], [5.178, 4.56, 6.903], [1.622, 3.157, 10.426], [9.636, 2.633, 11.11], [0.372, 5.639, 3.87], [12.006, 0.622, 6.913], [12.084, 7.0, 6.98], [4.546, 5.494, 9.463], [2.47, 3.805, 7.392], [8.078, 8.689, 7.955], [7.662, 5.542, 8.087], [7.818, 8.523, 1.88], [1.566, 12.134, 9.407], [2.02, 7.191, 11.554], [3.909, 6.544, 2.452], [2.039, 6.187, 8.833], [2.021, 10.701, 1.03], [2.698, 5.945, 5.589], [6.737, 6.036, 4.169], [10.538, 11.126, 10.793], [1.272, 10.179, 5.067], [4.519, 7.4, 7.119], [5.04, 1.95, 8.524], [2.287, 11.969, 3.323], [7.296, 11.889, 9.625], [1.595, 4.39, 0.92], [1.006, 9.195, 9.391], [7.941, 9.269, 4.975], [11.424, 3.511, 8.086], [10.714, 8.477, 4.511], [11.481, 10.882, 1.395], [3.614, 10.325, 10.726], [7.499, 5.062, 11.05], [4.988, 9.246, 4.602], [8.338, 11.513, 0.874], [11.575, 11.928, 3.806], [8.944, 2.836, 4.688], [11.224, 5.052, 11.351], [9.013, 12.053, 6.998], [9.527, 5.66, 5.387], [2.739, 2.816, 4.193], [1.215, 8.643, 2.65], [5.087, 7.846, 11.769], [11.872, 3.034, 5.252], [5.484, 0.362, 11.969], [5.313, 0.078, 3.384], [10.911, 2.718, 1.811], [2.652, 0.729, 6.635], [11.515, 8.492, 11.67], [8.264, 2.889, 7.955], [5.392, 11.499, 6.822], [9.636, 5.785, 2.088], [6.325, 2.338, 5.603], [9.928, 6.745, 9.181], [4.92, 10.133, 1.443], [8.145, 9.116, 10.831], [5.638, 9.075, 9.201], [10.76, 9.724, 7.309], [3.127, 10.113, 7.611], [7.791, 2.402, 1.435]]}}, "structure_relaxed_by_dft": {"cubic_cell_side_angstrom": 12.18, "positions_angstrom": {"Ba": [[12.084, 6.688, 1.194], [6.316, 6.503, 1.155]], "Hf": [[3.582, 5.659, 7.567], [0.833, 10.627, 2.766]], "La": [[6.73, 10.259, 3.117], [8.86, 4.136, 0.573], [12.102, 7.213, 9.765], [6.15, 3.977, 9.117], [4.104, 2.539, 6.174], [3.4, 8.397, 9.445], [7.609, 0.991, 11.566], [12.078, 3.097, 11.972], [9.771, 7.481, 6.959], [2.353, 4.751, 3.094], [9.23, 10.556, 9.007], [10.167, 1.992, 6.646], [7.493, 4.501, 5.927], [10.58, 4.204, 3.7], [5.975, 10.101, 11.391], [0.822, 10.64, 7.526], [10.097, 0.484, 2.111], [8.784, 7.342, 3.685], [0.711, 7.89, 4.884], [0.671, 10.569, 11.213], [7.093, 1.625, 3.575], [6.983, 0.863, 7.517], [9.912, 10.653, 5.259], [3.964, 11.824, 8.985], [4.706, 6.968, 4.681], [1.226, 1.999, 8.488], [7.286, 7.299, 9.677], [2.621, 5.084, 10.93], [3.219, 8.493, 0.983], [3.62, 11.071, 5.212], [6.085, 9.304, 6.923], [1.018, 1.179, 4.843], [9.639, 9.567, 0.307], [3.917, 12.117, 1.447], [9.653, 4.419, 9.387], [0.569, 4.871, 6.517]], "O": [[8.481, 11.932, 3.687], [5.169, 4.567, 6.892], [1.673, 2.996, 10.534], [9.647, 2.709, 11.157], [0.375, 5.654, 3.885], [12.008, 0.62, 6.943], [12.042, 6.98, 6.973], [4.5, 5.477, 9.486], [2.48, 3.786, 7.428], [8.054, 8.697, 7.958], [7.643, 5.554, 8.057], [7.84, 8.539, 1.876], [1.614, 12.092, 9.394], [2.05, 7.216, 11.533], [3.927, 6.539, 2.467], [1.998, 6.164, 8.801], [2.026, 10.674, 1.074], [2.699, 5.97, 5.615], [6.741, 6.054, 4.177], [10.609, 11.091, 10.732], [1.262, 10.198, 5.037], [4.546, 7.392, 7.169], [5.051, 1.927, 8.528], [2.256, 12.016, 3.297], [7.314, 11.913, 9.61], [1.529, 4.444, 0.957], [1.043, 9.182, 9.361], [7.951, 9.222, 4.984], [11.432, 3.498, 8.109], [10.717, 8.491, 4.453], [11.496, 10.906, 1.39], [3.531, 10.261, 10.837], [7.505, 5.046, 11.018], [4.969, 9.246, 4.614], [8.337, 11.554, 0.783], [11.555, 11.943, 3.809], [8.955, 2.802, 4.659], [11.433, 5.106, 11.2], [9.014, 12.059, 6.982], [9.513, 5.654, 5.36], [2.736, 2.855, 4.245], [1.231, 8.627, 2.658], [5.132, 7.824, 11.708], [11.871, 3.045, 5.259], [5.429, 0.325, 11.891], [5.299, 0.048, 3.396], [10.816, 2.736, 1.803], [2.638, 0.717, 6.624], [11.535, 8.496, 11.674], [8.279, 2.888, 7.975], [5.411, 11.538, 6.766], [9.64, 5.775, 2.06], [6.328, 2.356, 5.586], [9.874, 6.763, 9.188], [4.945, 10.071, 1.461], [8.158, 9.104, 10.83], [5.603, 9.242, 9.204], [10.763, 9.706, 7.301], [3.173, 10.115, 7.592], [7.604, 2.455, 1.42]]}}, "run_times": ["melt and quench on the learned potential PET-MAD-S 1.6 (with VASP's single points, to correct its pressure), 6 runs (100 atoms): 4,330 to 23,404 s each on 4 vCPUs (AMD EPYC, Intel Xeon).", "r²SCAN+rVV10 relaxation in VASP, 6 runs (100 atoms): 646 to 5,078 s each on 16 vCPUs (AMD EPYC, Intel Xeon).", "r²SCAN response to a field in VASP, 4 runs (100 atoms): 3,561 to 5,313 s each on 16 vCPUs (AMD EPYC, Intel Xeon).", "r²SCAN+rVV10 force constants in VASP, 4 runs (100 atoms): 1,838 to 2,742 s each on 16 vCPUs (AMD EPYC, Intel Xeon).", "r²SCAN+rVV10 elastic constants in VASP, 6 runs (100 atoms): 2,102 to 5,603 s each on 16 vCPUs (AMD EPYC, Intel Xeon).", "HSE06 levels in VASP, 4 runs (100 atoms): 402 to 588 s each on 16 vCPUs (AMD EPYC).", "r²SCAN optical spectrum in VASP, 4 runs (100 atoms): 1,530 to 2,342 s each on 16 vCPUs (AMD EPYC, Intel Xeon).", "r²SCAN response to a field in VASP (again, by damped steps, as the Born charges had missed their sum rule) (100 atoms): 6,937 s on 16 vCPUs (AMD EPYC)."]}